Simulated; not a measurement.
{"formula": "TlLaGeSe4", "space_group": "Pbca", "property": "self-trapping of a carrier as a small polaron", "of": {"carrier": "electron"}, "method": {"name": "r²SCAN+rVV10 supercell at one k-point, searched from several distortions in PBEsol, with the carrier's self-interaction avoided by taking its energy from an orbital of the distorted, neutral cell and its forces from a run with a twentieth of it, and corrected for the cell's size", "program": "VASP 6.6.1, with our DFT code for the permittivities, and pydefect 0.10.1 for the correction", "known_error": "In 34 cases in oxides and halides, of which only three were free holes, it agreed with measurement on whether a carrier traps itself."}, "notes": ["A starting distortion around a single atom was calculated for Ge, Tl and La, and for no other element.", "Only a few of the crystal's bonds and sites were distorted, so a trap elsewhere isn't ruled out.", "The values leave out spin–orbit coupling.", "The remaining notes are on the crystal's structure and ground state.", "The gap in r²SCAN+rVV10 is typically 20 to 30% too narrow, by our tests.", "With spin–orbit coupling a gap in r²SCAN+rVV10 is usually too narrow, so it needn't be nearer the real one than the gap without."], "caution": "Some of these results are doubtful; see the notes after them.", "values": {"trapping_energy_eV": 0.0}, "structure": {"cell": {"a": 7.132, "b": 19.116, "c": 11.54}, "sites": [["Tl", "8c", 0.1695, 0.1969, 0.2476], ["La", "8c", 0.2277, 0.0664, 0.8935], ["Ge", "8c", 0.2158, 0.1134, 0.5564], ["Se", "8c", 0.0331, 0.685, 0.0015], ["Se", "8c", 0.0726, 0.5844, 0.4069], ["Se", "8c", 0.0932, 0.6605, 0.7031], ["Se", "8c", 0.1232, 0.0047, 0.6411]], "relaxed_in": "r²SCAN+rVV10", "starting_structure": "a measured one from the Crystallography Open Database"}, "ground_state": {"method": "r²SCAN+rVV10", "program": "our DFT code", "energy_above_hull_meV_per_atom": 0, "magnetic_order": "none"}, "notes_on_the_results": {"notes": ["The supercell has 112 atoms, and its images lie 13.6 Å apart. In that cell, at one mean-value k-point, away from Γ, VASP relaxed four starting distortions with PBEsol, and then with r²SCAN+rVV10 the lowest that stayed localised and the likeliest that didn't. In r²SCAN+rVV10, at that k-point, the undistorted cell's lowest empty orbital is 34% on Se, 25% on Ge, 22% on Tl and 19% on La, counting only what lies within spheres about the atoms, which would miss much of it if it is s-like.", "No self-trapped electron was found. Held on and around one Ge (one with 4 Se neighbours), it costs 0.02 eV more than a free electron at the conduction-band bottom, and is on the verge of spreading out. So the trapping energy is given as 0, though that cost is within this method's error. A large polaron, wider than the cell, isn't ruled out.", "The remaining notes are on the crystal's structure and ground state.", "The ground state's band edges weren't searched for again with spin–orbit coupling, so its gap with that may be too wide."]}, "run_times": {"this_property": ["Our DFT code, r²SCAN single point (56 atoms, 6 k-points): 1.7 min on 4 vCPUs (Intel Xeon).", "Our DFT code, r²SCAN single point (56 atoms, 30 k-points): 59 s on 16 vCPUs (Intel Xeon).", "Our DFT code, r²SCAN single point with band energies, 4 runs (56 atoms, 6 k-points): from 33 s (bands at 23 k-points) to 1.8 min (bands at 42 k-points) on 16 vCPUs, summing to 3.9 min.", "Our DFT code, r²SCAN DFPT Γ-point phonons, permittivity and Born charges with their ground state (56 atoms, 12 k-points, further k-points of its own for the field's response): 16 min on 16 vCPUs (Intel Xeon).", "pydefect, finite-size charge corrections, 2 runs: 5 s each on 4 vCPUs (AMD EPYC)."]}}